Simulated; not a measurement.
{"formula": "BaLaCo2O6", "space_group": "P4/mmm", "property": "phonon-limited electrical resistivity", "method": {"name": "Harmonic phonons and their coupling to each spin's electrons by linear response in PBEsol, without spin–orbit coupling, and then the Boltzmann equation with the spins held in the ground state's order, whose result our own script scales to the converged plasma energies", "program": "dft", "known_error": "It leaves out magnons and disorder of the spins, and in our tests it gave 0.24 to 0.79 times the measured resistivities of seven magnets that are ordered at 300 K, and Fe's current a polarisation of 21%, against 77% measured in a film (arXiv:2412.20531)."}, "notes": ["The mesh of phonons stands for a supercell 12 Å wide.", "The resistivity that is given without an axis is the inverse of the conductivity's mean over directions, any mean free path is a mean too, and each plasma energy a root mean square.", "The current is shared between the spins by Ziman's formula, as if only phonons scattered, and no collision flipped a spin.", "Magnons and disorder of the spins are left out. They add to the resistivity and mix the two spins' currents, the more so the nearer the ordering temperature is, which isn't calculated here.", "A magnet's phonons are interpolated plainly, with no correction from the mesh for the Fermi surface, which can put λ a fifth or more off.", "These numbers are for spins that are held in order, which can itself make directions differ. If the real crystal orders only below 300 K, or not at all, then at 300 K its current isn't polarised, and any disordered moments may scatter more than the phonons do.", "It's in PBEsol since we don't run r²SCAN's linear response on magnets.", "The remaining notes are on the crystal's structure and ground state.", "Without a U, r²SCAN can turn an insulating oxide or halide with moments into a metal.", "r²SCAN can give a metal moments that are too large, or that the real one lacks, and can choose the wrong order."], "caution": "Some of these results are doubtful; see the notes after them.", "structure": {"cell": {"a": 3.919, "c": 7.535}, "sites": [["Ba", "1a", 0, 0, 0], ["La", "1b", 0, 0, 0.5], ["Co", "2h", 0.5, 0.5, 0.2498], ["O", "1c", 0.5, 0.5, 0], ["O", "1d", 0.5, 0.5, 0.5], ["O", "4i", 0, 0.5, 0.2675]], "relaxed_in": "r²SCAN", "starting_structure": "a calculated one from the Materials Project"}, "values": {"resistivity_300K_microohm_cm": 39, "resistivity_by_axis_300K_microohm_cm": {"a": 44, "c": 32}, "current_weighted_mean_free_path_300K_nm": 5.7, "currents_spin_polarisation_towards_the_majority_percent": 49, "largest_size_of_that_polarisation_along_any_direction_percent": 51, "carriers_by_spin": {"majority": {"plasma_energy_eV": 3.3, "states_at_fermi_level_per_eV_per_atom": 0.091, "electron_phonon_coupling_lambda": 0.51, "transport_electron_phonon_coupling": 0.67}, "minority": {"plasma_energy_eV": 2.4, "states_at_fermi_level_per_eV_per_atom": 0.81, "electron_phonon_coupling_lambda": 0.8, "transport_electron_phonon_coupling": 0.9}}}, "ground_state": {"method": "r²SCAN", "program": "dft", "energy_above_hull_meV_per_atom": 85, "magnetic_order": "ferromagnetic"}, "notes_on_the_results": {"notes": ["The values aren't for the structure given, but for the one to which it relaxes again in PBEsol, where its volume is 3.3% smaller and its cell's proportions change by 2%. The moments within its atoms' spheres are 17% below the ground state's, and its net moment is 3.96 μB per formula unit, against the ground state's 4.72.", "Any mean free path isn't scaled to the converged plasma energies, and its convergence wasn't checked. With an eighth of the points on the mesh for the Fermi surface, the resistivity differs by up to 1%. For a spin that carries much of the current, the density of states on the mesh for the Fermi surface is 3% below the converged one, so λ is probably about as much too low. The phonons' own mesh wasn't refined. At q = (0.5, 0, 0), q = (0.5, 0, 0.5), q = (0.5, 0.5, 0) and q = (0.5, 0.5, 0.5) in the reciprocal axes of the cell that is given, where a distortion would double the primitive cell, the phonons are merely interpolated, so an instability there could be missed.", "The remaining notes are on the crystal's structure and ground state.", "Learned potentials relaxed some other structures of this formula and put them higher, and DFT didn't calculate them, so one may still be lower."]}, "run_times": {"this_property": ["PBEsol single point, 2 runs (10 atoms, spin-polarised): 5 s (72 k-points) and 18 s (810 k-points) on 4 vCPUs (Intel Xeon 6975P-C).", "PBEsol relaxation (10 atoms, 384 k-points, spin-polarised, 6 steps): 37 s on 4 vCPUs (Intel Xeon Platinum 8488C).", "PBEsol DFPT electron–phonon coupling with its ground state and Boltzmann resistivity (10 atoms, 486 k-points, 18-point q-mesh, 9,216-point fine k- and q-mesh, spin-polarised): 24 min on 60 vCPUs (Intel Xeon).", "Together these used 24 vCPU-hours."]}}